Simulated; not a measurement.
{"series": "exchange with a surface group, as the face changes (reaction: H₂(g) + Br* → H* + HBr(g); crystal: Si; cover of the other sites: Br; at a surface Si atom)", "what_changes": "the face", "about": "These values are gathered from the members' own records, and the series may have further members that aren't given here. A pair of members is compared in the methods that have both. The methods disagree on it if two put it in opposite orders, each by more than any stated margin, and it's otherwise too close to tell if one is within that margin. Signs are counted likewise. A percentage is null where the mean size is within the margin. Agreement between methods doesn't show that they're right.", "quantities": [{"quantity": "the barrier from the lowest earlier minimum on the surface to the saddle, in eV", "methods_and_checks": ["Plane-wave PAW DFT on slabs in the DFT code, with no zero-point terms. A learned potential proposed the structures, r²SCAN+rVV10 converged them, and any other method is a single point on those. This sort of step hasn't been checked against measurements. Where 17 of our saddles' energies from the gas were set against experiments, mostly for small molecules on silicon and metals, r²SCAN+rVV10 was off by 0.38 eV on average (70% of their mean size), and too low in 16. On the same structures the error was 0.30 eV (55%) in rev-vdW-DF2, 0.28 eV (51%) in RPBE. RPBE has no dispersion term, so can put a state that dispersion binds, as it does a large adsorbed molecule, far too high. The methods' agreement is therefore also counted without it. A value “on a cluster” is a hybrid's on the slab, corrected to the named method on a cluster that is cut from it, and so isn't independent of that hybrid's."], "members": [{"member": "(001)-2×1", "r²SCAN+rVV10": 2.0, "CCSD(T) on a cluster": 2.18, "HSE06-D3(BJ)": 1.98, "rev-vdW-DF2": 1.95, "RPBE": 2.38, "ωB97M-V": 2.11}, {"member": "(111)", "note": "Its own record lists a doubt.", "CCSD(T) on a cluster": 1.7, "HSE06-D3(BJ)": 1.47, "rev-vdW-DF2": 1.27, "RPBE": 1.17, "ωB97M-V on a cluster": 1.68}]}, {"quantity": "the largest rise on the whole way from the reactants to the products, any desorption included, in eV", "methods_and_checks": ["Plane-wave PAW DFT on slabs in the DFT code, with no zero-point terms. A learned potential proposed the structures, r²SCAN+rVV10 converged them, and any other method is a single point on those. This sort of step hasn't been checked against measurements. Where 17 of our saddles' energies from the gas were set against experiments, mostly for small molecules on silicon and metals, r²SCAN+rVV10 was off by 0.38 eV on average (70% of their mean size), and too low in 16. On the same structures the error was 0.30 eV (55%) in rev-vdW-DF2, 0.28 eV (51%) in RPBE. RPBE has no dispersion term, so can put a state that dispersion binds, as it does a large adsorbed molecule, far too high. The methods' agreement is therefore also counted without it. A value “on a cluster” is a hybrid's on the slab, corrected to the named method on a cluster that is cut from it, and so isn't independent of that hybrid's."], "members": [{"member": "(001)-2×1", "r²SCAN+rVV10": 2.0, "CCSD(T) on a cluster": 2.18, "HSE06-D3(BJ)": 1.98, "rev-vdW-DF2": 1.95, "RPBE": 2.38, "ωB97M-V": 2.11}, {"member": "(111)", "note": "Its own record lists a doubt.", "r²SCAN+rVV10": 2.21, "CCSD(T) on a cluster": 2.51, "HSE06-D3(BJ)": 2.24, "rev-vdW-DF2": 2.14, "RPBE": 2.39, "ωB97M-V on a cluster": 2.46}], "agreement": {"margin": 0.03, "all methods but CCSD(T) on a cluster and RPBE and ωB97M-V on a cluster": {"on_each_member's_sign": {"agree": 2, "disagree": 0}, "on_each_pair's_order": {"agree": 1, "disagree": 0}}, "all methods": {"on_each_member's_sign": {"agree": 2, "disagree": 0}, "on_each_pair's_order": {"agree": 0, "disagree": 0, "too_close_to_tell": 1}}, "HSE06-D3(BJ) against r²SCAN+rVV10": {"on_each_member's_sign": {"agree": 2, "disagree": 0}, "on_each_pair's_order": {"agree": 1, "disagree": 0}, "mean_difference": 0.005, "mean_absolute_difference_as_percent_of_the_mean_size": 1.2, "mean_absolute_difference_in_changes_between_members_as_percent_of_their_mean_size": 23.8}, "rev-vdW-DF2 against r²SCAN+rVV10": {"on_each_member's_sign": {"agree": 2, "disagree": 0}, "on_each_pair's_order": {"agree": 1, "disagree": 0}, "mean_difference": -0.06, "mean_absolute_difference_as_percent_of_the_mean_size": 2.9, "mean_absolute_difference_in_changes_between_members_as_percent_of_their_mean_size": 9.5}, "CCSD(T) on a cluster against r²SCAN+rVV10": {"on_each_member's_sign": {"agree": 2, "disagree": 0}, "on_each_pair's_order": {"agree": 1, "disagree": 0}, "mean_difference": 0.24, "mean_absolute_difference_as_percent_of_the_mean_size": 11.4, "mean_absolute_difference_in_changes_between_members_as_percent_of_their_mean_size": 57.1}, "RPBE against r²SCAN+rVV10": {"on_each_member's_sign": {"agree": 2, "disagree": 0}, "on_each_pair's_order": {"agree": 0, "disagree": 0, "too_close_to_tell": 1}, "mean_difference": 0.28, "mean_absolute_difference_as_percent_of_the_mean_size": 13.3, "mean_absolute_difference_in_changes_between_members_as_percent_of_their_mean_size": 95.2}}}, {"quantity": "the saddle's energy from the gas, in eV", "methods_and_checks": ["Plane-wave PAW DFT on slabs in the DFT code, with no zero-point terms. A learned potential proposed the structures, r²SCAN+rVV10 converged them, and any other method is a single point on those. This sort of step hasn't been checked against measurements. Where 17 of our saddles' energies from the gas were set against experiments, mostly for small molecules on silicon and metals, r²SCAN+rVV10 was off by 0.38 eV on average (70% of their mean size), and too low in 16. On the same structures the error was 0.30 eV (55%) in rev-vdW-DF2, 0.28 eV (51%) in RPBE. RPBE has no dispersion term, so can put a state that dispersion binds, as it does a large adsorbed molecule, far too high. The methods' agreement is therefore also counted without it. A value “on a cluster” is a hybrid's on the slab, corrected to the named method on a cluster that is cut from it, and so isn't independent of that hybrid's."], "members": [{"member": "(001)-2×1", "r²SCAN+rVV10": 1.97, "CCSD(T) on a cluster": 2.14, "HSE06-D3(BJ)": 1.93, "rev-vdW-DF2": 1.92, "RPBE": 2.39, "ωB97M-V": 2.07}, {"member": "(111)", "note": "Its own record lists a doubt.", "r²SCAN+rVV10": 2.21, "CCSD(T) on a cluster": 2.51, "HSE06-D3(BJ)": 2.24, "rev-vdW-DF2": 2.14, "RPBE": 2.39, "ωB97M-V on a cluster": 2.46}], "agreement": {"margin": 0.03, "all methods but CCSD(T) on a cluster and RPBE and ωB97M-V on a cluster": {"on_each_member's_sign": {"agree": 2, "disagree": 0}, "on_each_pair's_order": {"agree": 1, "disagree": 0}}, "all methods": {"on_each_member's_sign": {"agree": 2, "disagree": 0}, "on_each_pair's_order": {"agree": 0, "disagree": 0, "too_close_to_tell": 1}}, "HSE06-D3(BJ) against r²SCAN+rVV10": {"on_each_member's_sign": {"agree": 2, "disagree": 0}, "on_each_pair's_order": {"agree": 1, "disagree": 0}, "mean_difference": -0.005, "mean_absolute_difference_as_percent_of_the_mean_size": 1.7, "mean_absolute_difference_in_changes_between_members_as_percent_of_their_mean_size": 29.2}, "rev-vdW-DF2 against r²SCAN+rVV10": {"on_each_member's_sign": {"agree": 2, "disagree": 0}, "on_each_pair's_order": {"agree": 1, "disagree": 0}, "mean_difference": -0.06, "mean_absolute_difference_as_percent_of_the_mean_size": 2.9, "mean_absolute_difference_in_changes_between_members_as_percent_of_their_mean_size": 8.3}, "CCSD(T) on a cluster against r²SCAN+rVV10": {"on_each_member's_sign": {"agree": 2, "disagree": 0}, "on_each_pair's_order": {"agree": 1, "disagree": 0}, "mean_difference": 0.235, "mean_absolute_difference_as_percent_of_the_mean_size": 11.2, "mean_absolute_difference_in_changes_between_members_as_percent_of_their_mean_size": 54.2}, "RPBE against r²SCAN+rVV10": {"on_each_member's_sign": {"agree": 2, "disagree": 0}, "on_each_pair's_order": {"agree": 0, "disagree": 0, "too_close_to_tell": 1}, "mean_difference": 0.3, "mean_absolute_difference_as_percent_of_the_mean_size": 14.4, "mean_absolute_difference_in_changes_between_members_as_percent_of_their_mean_size": 100.0}}}, {"quantity": "the reaction energy, in eV", "methods_and_checks": ["Plane-wave PAW DFT on slabs in the DFT code, with no zero-point terms. A learned potential proposed the structures, r²SCAN+rVV10 converged them, and any other method is a single point on those. This sort of step hasn't been checked against measurements. Where 17 of our saddles' energies from the gas were set against experiments, mostly for small molecules on silicon and metals, r²SCAN+rVV10 was off by 0.38 eV on average (70% of their mean size), and too low in 16. On the same structures the error was 0.30 eV (55%) in rev-vdW-DF2, 0.28 eV (51%) in RPBE. RPBE has no dispersion term, so can put a state that dispersion binds, as it does a large adsorbed molecule, far too high. The methods' agreement is therefore also counted without it. A value “on a cluster” is a hybrid's on the slab, corrected to the named method on a cluster that is cut from it, and so isn't independent of that hybrid's."], "members": [{"member": "(001)-2×1", "r²SCAN+rVV10": 0.78, "CCSD(T) on a cluster": 0.75, "HSE06-D3(BJ)": 0.83, "rev-vdW-DF2": 0.76, "RPBE": 0.38, "ωB97M-V": 0.76}, {"member": "(111)", "note": "Its own record lists a doubt.", "r²SCAN+rVV10": 0.73, "CCSD(T) on a cluster": 0.75, "HSE06-D3(BJ)": 0.76, "rev-vdW-DF2": 0.7, "RPBE": 0.24, "ωB97M-V on a cluster": 0.75}], "agreement": {"margin": 0.03, "all methods but CCSD(T) on a cluster and RPBE and ωB97M-V on a cluster": {"on_each_member's_sign": {"agree": 2, "disagree": 0}, "on_each_pair's_order": {"agree": 1, "disagree": 0}}, "all methods": {"on_each_member's_sign": {"agree": 2, "disagree": 0}, "on_each_pair's_order": {"agree": 0, "disagree": 0, "too_close_to_tell": 1}}, "HSE06-D3(BJ) against r²SCAN+rVV10": {"on_each_member's_sign": {"agree": 2, "disagree": 0}, "on_each_pair's_order": {"agree": 1, "disagree": 0}, "mean_difference": 0.04, "mean_absolute_difference_as_percent_of_the_mean_size": 5.3, "mean_absolute_difference_in_changes_between_members_as_percent_of_their_mean_size": 40.0}, "rev-vdW-DF2 against r²SCAN+rVV10": {"on_each_member's_sign": {"agree": 2, "disagree": 0}, "on_each_pair's_order": {"agree": 1, "disagree": 0}, "mean_difference": -0.025, "mean_absolute_difference_as_percent_of_the_mean_size": 3.3, "mean_absolute_difference_in_changes_between_members_as_percent_of_their_mean_size": 20.0}, "CCSD(T) on a cluster against r²SCAN+rVV10": {"on_each_member's_sign": {"agree": 2, "disagree": 0}, "on_each_pair's_order": {"agree": 0, "disagree": 0, "too_close_to_tell": 1}, "mean_difference": -0.005, "mean_absolute_difference_as_percent_of_the_mean_size": 3.3, "mean_absolute_difference_in_changes_between_members_as_percent_of_their_mean_size": 100.0}, "RPBE against r²SCAN+rVV10": {"on_each_member's_sign": {"agree": 2, "disagree": 0}, "on_each_pair's_order": {"agree": 1, "disagree": 0}, "mean_difference": -0.445, "mean_absolute_difference_as_percent_of_the_mean_size": 58.9, "mean_absolute_difference_in_changes_between_members_as_percent_of_their_mean_size": 180.0}}}]}